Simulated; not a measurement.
{"formula": "GaN", "space_group": "P6_3mc", "property": "lattice thermal conductivity", "of": {"temperature_K": 300}, "method": {"name": "the phonons' Boltzmann equation with three-phonon, four-phonon and isotope scattering, and wave-like tunnelling between branches, on forces from r²SCAN", "program": "The DFT code, phono3py 4.13 and FourPhonon 1.3, with our own scripts for the force constants", "known_error": "In our test of r²SCAN near 300 K on 44 crystals that are bonded in three dimensions, it lay typically 13% above single crystals' measured values and 50% above polycrystals', and one in ten was off by a factor of 2."}, "notes": ["The conductivity is a mean over directions, for the perfect lattice as it is at 0 K, whether or not that survives to this temperature.", "The force constants were fitted to the forces in 108 randomly displaced supercells, with Born charges found by perturbation theory with r²SCAN.", "The strongest bonds set the cubic forces' share, which says little of a loosely held atom.", "The carriers' medians are weighted by the heat that each mode carries, and that of the free path needn't be the product of the other two. These medians follow whichever modes still carry the heat, so more scattering can raise them.", "Branches are counted from the lowest at each wavevector.", "The phonons' mesh has 3,971 wavevectors, and a listed mode's share of the heat is that of all its equivalent wavevectors together. The modes nearest Γ also stand for the longer waves that the mesh misses, so their shares, and those of the lowest frequencies, depend on the mesh.", "The grains' walls are taken to scatter every phonon.", "Wavevectors q are in the reciprocal axes of the conventional cell.", "The remaining notes are on the crystal's structure and ground state.", "The gap in r²SCAN is typically 20 to 30% too narrow, by our tests."], "values": {"conductivity_W_per_m_K": 230, "conductivity_by_axis_W_per_m_K": {"a": 230, "b": 230, "c": 230}, "isotopically_pure_conductivity_W_per_m_K": 320, "conductivity_in_100_nm_grains_W_per_m_K": 60, "lattice_thermal_diffusivity_mm2_per_s": 91, "isochoric_heat_capacity_MJ_per_m3_K": 2.56, "heat_carriers": {"median_free_path_nm": 360, "median_speed_km_per_s": 4.0, "median_lifetime_ps": 66, "percent_of_heat_capacity_that_carries_half_the_heat": 2.3}, "frequency_below_which_heat_is_carried_cm-1": {"50%": 115, "90%": 222}, "percent_of_heat_by_frequency_cm-1": {"0 to 50": 18, "50 to 75": 15, "75 to 100": 12, "100 to 125": 8, "125 to 150": 7, "150 to 175": 8, "175 to 200": 12, "200 to 225": 11, "225 to 250": 4, "over 250": 5}, "percent_of_heat_by_branch": {"1": 23, "2": 23, "3": 27, "4": 13, "5": 12, "6": 1, "7 to 12": 1}, "modes_that_carry_the_most_heat": [{"branch": 3, "at": "q = (1/19, 0, 0)", "equivalent_wavevectors": 6, "frequency_cm-1": 49, "speed_km_per_s": 7.6, "lifetime_ps": 900, "percent_of_heat": 5.6}, {"branch": 3, "at": "q = (1/19, 0, 1/11)", "equivalent_wavevectors": 12, "frequency_cm-1": 63, "speed_km_per_s": 7.2, "lifetime_ps": 490, "percent_of_heat": 4.8}, {"branch": 2, "at": "q = (1/19, 0, 0)", "equivalent_wavevectors": 6, "frequency_cm-1": 28, "speed_km_per_s": 4.2, "lifetime_ps": 1400, "percent_of_heat": 2.6}, {"branch": 1, "at": "q = (1/19, 0, 1/11)", "equivalent_wavevectors": 12, "frequency_cm-1": 36, "speed_km_per_s": 4.1, "lifetime_ps": 810, "percent_of_heat": 2.5}, {"branch": 2, "at": "q = (1/19, 0, 1/11)", "equivalent_wavevectors": 12, "frequency_cm-1": 40, "speed_km_per_s": 4.8, "lifetime_ps": 500, "percent_of_heat": 2.2}, {"branch": 1, "at": "q = (1/19, 1/19, 1/11)", "equivalent_wavevectors": 12, "frequency_cm-1": 51, "speed_km_per_s": 4.3, "lifetime_ps": 550, "percent_of_heat": 1.5}, {"branch": 3, "at": "q = (1/19, 1/19, 1/11)", "equivalent_wavevectors": 12, "frequency_cm-1": 92, "speed_km_per_s": 7.2, "lifetime_ps": 170, "percent_of_heat": 1.3}, {"branch": 3, "at": "q = (1/19, 1/19, 0)", "equivalent_wavevectors": 6, "frequency_cm-1": 83, "speed_km_per_s": 7.2, "lifetime_ps": 280, "percent_of_heat": 1.2}], "heat_capacity_weighted_anharmonic_linewidth_percent_of_frequency": 0.17, "cubic_forces_at_classical_thermal_displacements_percent_of_harmonic": 14, "four_phonon_percent_of_heat_carrying_phonons_scattering": 6, "tunnelling_percent_of_conductivity": 0}, "measured": ["The measured thermal conductivity of the lattice is 200 W/(m K), along c, at 300 K, by time-domain thermoreflectance, on a single crystal (Zheng et al., Physical Review Materials, 2019).", "The measured thermal conductivity of the lattice is 209 W/(m K), in the basal plane, at 300 K, by time-domain thermoreflectance, on a single crystal (Zheng et al., Physical Review Materials, 2019).", "Defects scatter too, so a real sample's value tends to lie below a perfect crystal's.", "Measured: thermal conductivity 2.3 W/(cm K) (bulk).", "Measured: thermal conductivity 2 W/(cm K), or 200 W/(m K) (single crystal, 1e+18 carriers per cm³, in the basal plane, 298 K, n-type, laser flash).", "Measured: thermal conductivity 2 W/(cm K) (single crystal, 1e+18 carriers per cm³, along c, 298 K, n-type, laser flash).", "Measured: thermal conductivity 200 W/(m K) (approximate).", "Measured: thermal conductivity 215 W/(m K) (wurtzite, in the basal plane, low defect density, natural isotopes).", "Measured: thermal conductivity 200 W/(m K) (along c).", "Measured: thermal conductivity 2 W/(cm K) (approximate).", "Measured: thermal conductivity 2 W/(cm K) (single crystal, 1e+18 carriers per cm³, in the basal plane, 298 K, n-type, laser flash).", "Measured: thermal conductivity 225 W/(m K) (wurtzite, along c, low defect density, natural isotopes)."], "structure": {"cell": {"a": 3.183, "c": 5.183}, "sites": [["Ga", "2b", "1/3", "2/3", 0], ["N", "2b", "1/3", "2/3", 0.3769]], "relaxed_in": "r²SCAN", "starting_structure": "a calculated one from the Materials Project"}, "ground_state": {"method": "r²SCAN", "program": "dft", "energy_above_hull_meV_per_atom": 0, "magnetic_order": "none"}, "notes_on_the_results": {"notes": ["The conductivity would be 7% higher without four-phonon scattering, and 4% lower in the relaxation-time approximation.", "Our own correction for the longest sound waves, which phono3py's mesh samples poorly, gives 9% of the conductivity.", "A separate calculation of its harmonic spectrum, by frozen waves, found no imaginary mode at its own wavevectors."]}, "run_times": {"this_property": ["Drawing of randomly displaced supercells: 1 s on 4 vCPUs (Intel Xeon).", "r²SCAN single point, 112 runs: from 3 s (16 atoms, 2×2×2 k-mesh) to 35 s (32 atoms, 24 k-points) on 4 vCPUs, summing to 18 min.", "r²SCAN DFPT permittivity and Born charges with their ground state (4 atoms, 486 k-points, 600-point k-mesh for the field's response in a reduced basis): 54 s on 4 vCPUs (Intel Xeon).", "phono3py and FourPhonon, phonon Boltzmann transport with three-phonon scattering and randomly sampled four-phonon processes, after a fit of force constants to given forces (4 atoms, 3,971 three-phonon q-points): 4.5 min on 16 vCPUs (AMD EPYC).", "Together these used 2.5 vCPU-hours."]}}